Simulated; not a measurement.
{"formula": "Ba5Ge4", "space_group": "C2/m", "property": "Bader charges", "method": {"name": "r²SCAN, with Bader's analysis of the density", "program": "our DFT code", "known_error": "In our tests on over 100 crystals, our DFT code's and VASP's mean charges of an element differed by 0.01 e in the median, and by about 0.3 e at most, in perchlorates, where our DFT code's match a calculation with all the electrons."}, "notes": ["Sites are numbered by element in the order of the structure's list, and are given only where an element's atoms differ by 0.05 e or more.", "A Bader charge is not an oxidation state: in a salt it's usually smaller, and in an alloy it also counts how the atoms share the space.", "Our own script averages the atoms' charges, and gives any maximum of the density on a bond between two like atoms of a non-metal or metalloid to those atoms.", "Electrons between the atoms, as in an electride, count as an atom's unless the density has a maximum there."], "structure": {"cell": {"a": 11.914, "b": 5.124, "c": 11.156, "beta": 112.91}, "sites": [["Ba", "2a", 0, 0, 0], ["Ba", "4i", 0.102, 0, 0.4004], ["Ba", "4i", 0.2416, 0, 0.8211], ["Ge", "4i", 0.3993, 0, 0.3894], ["Ge", "4i", 0.4491, 0, 0.1796]], "relaxed_in": "r²SCAN", "starting_structure": "a calculated one from the Alexandria database"}, "values": {"mean_charges_e": {"Ba": 1.11, "Ge": -1.39}, "charges_of_unlike_sites_e": {"Ba1": 1.07, "Ba2": 1.14, "Ba3": 1.1, "Ge1": -1.16, "Ge2": -1.61}, "mean_basin_volumes_Å3": {"Ba": 31.8, "Ge": 38.6}}, "ground_state": {"method": "r²SCAN", "program": "our DFT code", "energy_above_hull_meV_per_atom": 34, "magnetic_order": "none"}, "run_times": {"this_property": ["Our DFT code, r²SCAN single point with Bader charges (9 atoms, 288 k-points): 15 s on 16 vCPUs (AMD EPYC)."]}}